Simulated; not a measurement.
{"material": "amorphous Al₂O₃ on GaSb", "family": "amorphous insulators on silicon, germanium and other cubic channels", "design": {"channel": "GaSb", "host": "Al", "guest": "Al", "share": 0.2, "nitrogen": 0}, "what": "one periodic stack of amorphous Al₂O₃ and GaSb(001), with two interfaces", "formula": "Al74Ga48O123Sb40", "method": "A stack is periodic, with two abrupt interfaces on GaSb(001), and has no native oxide, interlayer, hydrogen or fixed charge. Both of the channel's faces end in Ga. The insulator has just enough extra anions to take the electrons of the faces' cut bonds. The insulator was melted and quenched between the faces by the learned potential PET-MAD, with every mass set to 25 u, under restraints that keep the channel whole, its back bonds free of anions, the anions apart and the film unpolarised. Then r²SCAN relaxed it for up to about eight steps at one k-point, with the channel's inner planes held, and lined up the two sides by the potentials at their atoms. The insulator's edges are medians over 6 cells of the glass alone, which PET-MAD quenched and r²SCAN relaxed. They are from PBE0 with 1/ε∞ of exact exchange, in one snapshot of PET-MAD's zero-point and 300 K vibrations. The channel's edges are HSE06's at r²SCAN's lattice, with the valence edge raised as spin–orbit coupling raises r²SCAN's. The code is our DFT code, but for the channel's lattice and spin–orbit shift and the glass's ε∞, which are VASP's.", "check_against_measurements": {"summary": "This method failed its check, against internal photoemission from one group on 12 channels and photoemission from seven groups on silicon. Between channels, a change in the insulator's conduction edge over the channel's valence edge was 0.68 eV off (root mean square), where 0.5 was allowed and predicting no change gives 0.70. A change of insulator was 0.69 eV off for electrons, against 0.64, and 0.87 for holes, against 0.92. Without silica, both were about twice as far off as predicting no change. Against internal photoemission, the conduction edges of insulators other than silica lay 0.5 eV too low on silicon, on average, and 0.5 eV too high on germanium. Barriers for holes were 0.7 eV too high on average, and Al₂O₃'s and HfO₂'s on silicon 0.9 to 2.3 eV too high. Nine of the alloy channels weren't compared, SiGe among them. The channel's gap, which the barrier for electrons subtracts, is unchecked, as are the density, the permittivity and the bonds.", "properties": {}}, "caveats": ["The potential feels no long-range field, and it sets where the ions near the interface end up, and so the interface's dipole. Melting eight pairs again in r²SCAN moved their mean barriers by up to 0.7 eV, and the standard errors leave that out.", "A stack has a gap if r²SCAN gives it over 0.3 eV at its one k-point. The others are averaged in, and the mean is unsound if they are the majority.", "By our own rule, a cell is partly crystallised if its cations' strongest Bragg peak is over half a perfect crystal's. Glassy ones have 0.15 to 0.4 of it, and some lie between.", "The hybrid's gaps of these glasses can miss those of real films by about 2 eV either way. Silica's is 9.9 eV against a measured 8.9 (Afanas'ev and Stesmans, 2000)."], "against_photoemission": "In this design's mean, the insulator's conduction edge over the channel's valence edge is 0.17 eV below one group's measured value, and the barrier for holes is 1.37 eV above what follows from that group's gap of the insulator.", "this_stack": {"electron_barrier_ev": 1.852, "hole_barrier_ev": 4.882, "r2scan_gap_at_one_k_point_ev": 1.128}, "mean_of_all_stacks": {"electron_barrier_ev": 2.362, "hole_barrier_ev": 4.372, "percent_with_a_gap": 100.0}, "partly_crystallised": false, "strongest_bragg_peak_of_the_cations": 0.207, "mean_atom_of_the_channel_faces": {"bonds_to_insulator_anions": 2.312, "bonds_to_insulator_cations": 0.312, "bonds_along_the_face": 0.0, "share_with_under_four_bonds": 0.062}, "largest_force_left_ev_angstrom": 0.071, "quench_ps": 13.8, "structure_from_learned_potential": {"lattice_angstrom": [[12.272, 0.0, 0.0], [0.0, 12.272, 0.0], [0.0, 0.0, 32.973]], "sites_fractional": [["Ga", 0.9284, 0.9563, 0.4548], ["Ga", 0.2979, 0.3021, 0.4619], ["Ga", 0.9902, 0.5203, 0.4504], ["Ga", 0.1836, 0.7145, 0.4645], ["Ga", 0.4982, 0.0027, 0.4668], ["Ga", 0.7723, 0.3547, 0.4838], ["Ga", 0.4933, 0.5436, 0.4688], ["Ga", 0.7321, 0.7464, 0.4761], ["Sb", 0.128, 0.3768, 0.4179], ["Sb", 0.3735, 0.13, 0.4219], ["Sb", 0.1104, 0.8783, 0.4208], ["Sb", 0.3559, 0.636, 0.418], ["Sb", 0.6257, 0.3955, 0.4241], ["Sb", 0.8499, 0.1376, 0.4252], ["Sb", 0.6196, 0.8708, 0.4203], ["Sb", 0.8529, 0.6414, 0.4127], ["Ga", 0.9936, 0.239, 0.3753], ["Ga", 0.2478, 0.0009, 0.374], ["Ga", 0.9971, 0.749, 0.3709], ["Ga", 0.2507, 0.4994, 0.3709], ["Ga", 0.5091, 0.2535, 0.3756], ["Ga", 0.7484, 0.0004, 0.3744], ["Ga", 0.4968, 0.7507, 0.3728], ["Ga", 0.748, 0.498, 0.3709], ["Sb", 0.125, 0.125, 0.3257], ["Sb", 0.375, 0.375, 0.3257], ["Sb", 0.125, 0.625, 0.3257], ["Sb", 0.375, 0.875, 0.3257], ["Sb", 0.625, 0.125, 0.3257], ["Sb", 0.875, 0.375, 0.3257], ["Sb", 0.625, 0.625, 0.3257], ["Sb", 0.875, 0.875, 0.3257], ["Ga", 0.0, 0.0, 0.2791], ["Ga", 0.25, 0.25, 0.2791], ["Ga", 0.0, 0.5, 0.2791], ["Ga", 0.25, 0.75, 0.2791], ["Ga", 0.5, 0.0, 0.2791], ["Ga", 0.75, 0.25, 0.2791], ["Ga", 0.5, 0.5, 0.2791], ["Ga", 0.75, 0.75, 0.2791], ["Sb", 0.125, 0.375, 0.2326], ["Sb", 0.375, 0.125, 0.2326], ["Sb", 0.125, 0.875, 0.2326], ["Sb", 0.375, 0.625, 0.2326], ["Sb", 0.625, 0.375, 0.2326], ["Sb", 0.875, 0.125, 0.2326], ["Sb", 0.625, 0.875, 0.2326], ["Sb", 0.875, 0.625, 0.2326], ["Ga", 0.0, 0.25, 0.1861], ["Ga", 0.25, 0.0, 0.1861], ["Ga", 0.0, 0.75, 0.1861], ["Ga", 0.25, 0.5, 0.1861], ["Ga", 0.5, 0.25, 0.1861], ["Ga", 0.75, 0.0, 0.1861], ["Ga", 0.5, 0.75, 0.1861], ["Ga", 0.75, 0.5, 0.1861], ["Sb", 0.125, 0.125, 0.1396], ["Sb", 0.375, 0.375, 0.1396], ["Sb", 0.125, 0.625, 0.1396], ["Sb", 0.375, 0.875, 0.1396], ["Sb", 0.625, 0.125, 0.1396], ["Sb", 0.875, 0.375, 0.1396], ["Sb", 0.625, 0.625, 0.1396], ["Sb", 0.875, 0.875, 0.1396], ["Ga", 0.0126, 0.9938, 0.0917], ["Ga", 0.2517, 0.2466, 0.0914], ["Ga", 0.0045, 0.501, 0.093], ["Ga", 0.2461, 0.7578, 0.092], ["Ga", 0.493, 0.0059, 0.0902], ["Ga", 0.7565, 0.2391, 0.0941], ["Ga", 0.5002, 0.4996, 0.095], ["Ga", 0.7501, 0.7507, 0.0931], ["Sb", 0.1249, 0.3722, 0.0466], ["Sb", 0.3669, 0.1247, 0.0375], ["Sb", 0.1168, 0.8593, 0.0414], ["Sb", 0.3768, 0.6224, 0.0478], ["Sb", 0.6203, 0.3649, 0.0522], ["Sb", 0.8756, 0.1109, 0.0477], ["Sb", 0.6106, 0.863, 0.0461], ["Sb", 0.8761, 0.6243, 0.049], ["Ga", 0.9595, 0.2812, 0.006], ["Ga", 0.2379, 0.9816, 0.9916], ["Ga", 0.9437, 0.7325, 0.9832], ["Ga", 0.2763, 0.4748, 0.004], ["Ga", 0.4817, 0.2829, 0.9992], ["Ga", 0.7672, 0.9423, 0.0029], ["Ga", 0.5345, 0.6938, 1.0], ["Ga", 0.7405, 0.4891, 0.0073], ["Al", 0.4154, 0.3615, 0.6156], ["Al", 0.8066, 0.1545, 0.5543], ["O", 0.2504, 0.5498, 0.8042], ["Al", 0.834, 0.2387, 0.6994], ["Al", 0.3708, 0.4188, 0.5288], ["Al", 0.587, 0.2373, 0.763], ["Al", 0.2385, 0.6032, 0.9081], ["O", 0.6858, 0.8249, 0.5287], ["O", 0.6344, 0.5347, 0.851], ["Al", 0.0619, 0.8888, 0.6656], ["Al", 0.6799, 0.8256, 0.7934], ["O", 0.2867, 0.2928, 0.6021], ["O", 0.9103, 0.3325, 0.6608], ["O", 0.4748, 0.3701, 0.5653], ["Al", 0.8748, 0.6256, 0.7908], ["Al", 0.4164, 0.0112, 0.918], ["O", 0.3985, 0.4003, 0.9824], ["O", 0.4111, 0.6619, 0.7801], ["O", 0.7485, 0.157, 0.9025], ["Al", 0.1845, 0.0123, 0.6004], ["O", 0.2012, 0.8582, 0.6578], ["O", 0.9287, 0.0711, 0.7685], ["Al", 0.8921, 0.6782, 0.6838], ["O", 0.2533, 0.5034, 0.5583], ["Al", 0.9519, 0.3924, 0.5375], ["Al", 0.6185, 0.3744, 0.9224], ["O", 0.6033, 0.7994, 0.7466], ["O", 0.8057, 0.8126, 0.9721], ["Al", 0.1204, 0.5605, 0.8278], ["Al", 0.6815, 0.793, 0.6985], ["O", 0.679, 0.435, 0.5262], ["O", 0.0831, 0.2205, 0.6353], ["O", 0.4911, 0.0842, 0.6317], ["O", 0.2604, 0.7328, 0.5125], ["O", 0.8648, 0.349, 0.8173], ["Al", 0.2892, 0.2179, 0.8869], ["O", 0.0116, 0.8709, 0.7823], ["Al", 0.3253, 0.9851, 0.7553], ["Al", 0.1226, 0.5347, 0.5843], ["Al", 0.7503, 0.6908, 0.9497], ["O", 0.8841, 0.4109, 0.9933], ["O", 0.1763, 0.1152, 0.5657], ["Al", 0.0555, 0.9997, 0.7608], ["O", 0.2946, 0.6881, 0.653], ["O", 0.5309, 0.2958, 0.6386], ["Al", 0.9212, 0.2092, 0.7946], ["Al", 0.121, 0.2897, 0.8454], ["Al", 0.2392, 0.3968, 0.7163], ["O", 0.7244, 0.4443, 0.9462], ["Al", 0.7758, 0.0317, 0.6829], ["Al", 0.7635, 0.5225, 0.7101], ["O", 0.9108, 0.4307, 0.4873], ["O", 0.8727, 0.6139, 0.948], ["O", 0.4081, 0.4796, 0.643], ["O", 0.7948, 0.8398, 0.5954], ["O", 0.5807, 0.862, 0.8301], ["Al", 0.7674, 0.0669, 0.7729], ["O", 0.3022, 0.7928, 0.8338], ["Al", 0.4401, 0.8145, 0.8411], ["Al", 0.6121, 0.1688, 0.629], ["Al", 0.329, 0.8372, 0.5421], ["O", 0.4277, 0.5564, 0.5221], ["O", 0.0465, 0.2079, 0.8158], ["O", 0.8944, 0.1102, 0.6736], ["O", 0.8033, 0.5228, 0.7636], ["O", 0.1423, 0.6445, 0.8707], ["O", 0.862, 0.8555, 0.487], ["O", 0.6149, 0.0984, 0.7739], ["Al", 0.5902, 0.4111, 0.8321], ["O", 0.9618, 0.0324, 0.9143], ["O", 0.8884, 0.1875, 0.599], ["O", 0.3813, 0.091, 0.7158], ["O", 0.2656, 0.2861, 0.8381], ["O", 0.6549, 0.341, 0.7906], ["O", 0.0104, 0.5308, 0.5492], ["O", 0.6997, 0.4183, 0.6049], ["Al", 0.0134, 0.3304, 0.6091], ["O", 0.5551, 0.0336, 0.9268], ["Al", 0.0583, 0.7438, 0.7643], ["O", 0.314, 0.3246, 0.7549], ["Al", 0.5566, 0.9429, 0.6353], ["Al", 0.9248, 0.4342, 0.8527], ["O", 0.3043, 0.5265, 0.7172], ["O", 0.4507, 0.4391, 0.8186], ["O", 0.0734, 0.322, 0.5586], ["O", 0.2804, 0.3004, 0.5191], ["O", 0.9212, 0.4054, 0.9024], ["O", 0.114, 0.8883, 0.8775], ["O", 0.2739, 0.7412, 0.9158], ["O", 0.3616, 0.8567, 0.7327], ["O", 0.8286, 0.0204, 0.5446], ["Al", 0.3764, 0.4392, 0.9262], ["O", 0.1353, 0.672, 0.5945], ["O", 0.7526, 0.6716, 0.7023], ["O", 0.7497, 0.1267, 0.7228], ["O", 0.7418, 0.9343, 0.8873], ["O", 0.5865, 0.0846, 0.8518], ["O", 0.7774, 0.9209, 0.7779], ["O", 0.66, 0.5041, 0.6704], ["O", 0.6572, 0.6371, 0.5822], ["Al", 0.5726, 0.9197, 0.5334], ["Al", 0.8943, 0.8794, 0.7438], ["O", 0.3584, 0.9259, 0.9569], ["O", 0.6287, 0.3163, 0.8711], ["O", 0.0517, 0.9923, 0.6257], ["Al", 0.2798, 0.6205, 0.7582], ["O", 0.1919, 0.0224, 0.7581], ["O", 0.616, 0.6322, 0.4879], ["O", 0.0046, 0.228, 0.9597], ["Al", 0.0599, 0.9221, 0.9231], ["O", 0.8943, 0.3892, 0.5867], ["O", 0.6876, 0.6794, 0.901], ["O", 0.2592, 0.0818, 0.6418], ["O", 0.0715, 0.4305, 0.8417], ["O", 0.3431, 0.0906, 0.8876], ["O", 0.5192, 0.482, 0.9185], ["Al", 0.3201, 0.627, 0.5446], ["O", 0.5887, 0.0417, 0.5078], ["O", 0.1426, 0.2171, 0.8932], ["Al", 0.3747, 0.5853, 0.6737], ["Al", 0.7139, 0.5541, 0.6227], ["Al", 0.2004, 0.2504, 0.5579], ["O", 0.7306, 0.3738, 0.7182], ["O", 0.4359, 0.8954, 0.5148], ["O", 0.5863, 0.2569, 0.9545], ["O", 0.4909, 0.7053, 0.9436], ["O", 0.9248, 0.7294, 0.738], ["Al", 0.3659, 0.326, 0.8046], ["Al", 0.7939, 0.3769, 0.7709], ["Al", 0.9789, 0.1164, 0.6318], ["O", 0.866, 0.5648, 0.8426], ["O", 0.3335, 0.5267, 0.8806], ["Al", 0.829, 0.8785, 0.5413], ["Al", 0.6208, 0.3556, 0.5661], ["Al", 0.3932, 0.8031, 0.9307], ["O", 0.7889, 0.1541, 0.8162], ["O", 0.0233, 0.6312, 0.7966], ["Al", 0.5504, 0.617, 0.8994], ["O", 0.6635, 0.6255, 0.9857], ["O", 0.182, 0.713, 0.744], ["Al", 0.4646, 0.7548, 0.7443], ["O", 0.971, 0.7765, 0.6538], ["O", 0.238, 0.893, 0.579], ["O", 0.1029, 0.4076, 0.7125], ["O", 0.6753, 0.0358, 0.6452], ["Al", 0.6497, 0.1316, 0.9419], ["Al", 0.8683, 0.4649, 0.9434], ["O", 0.1447, 0.0267, 0.9491], ["O", 0.0539, 0.6407, 0.4823], ["Al", 0.3867, 0.2362, 0.7204], ["O", 0.357, 0.7307, 0.5784], ["O", 0.2548, 0.5167, 0.9496], ["O", 0.9487, 0.7701, 0.5558], ["O", 0.4104, 0.9829, 0.798], ["O", 0.7886, 0.8955, 0.7017], ["O", 0.2933, 0.2875, 0.6828], ["O", 0.5265, 0.2841, 0.7175], ["Al", 0.3834, 0.0447, 0.6635], ["Al", 0.7407, 0.6273, 0.8539], ["Al", 0.621, 0.3562, 0.6786], ["O", 0.4491, 0.6924, 0.6978], ["Al", 0.0054, 0.4396, 0.6777], ["O", 0.678, 0.2183, 0.5795], ["Al", 0.0642, 0.139, 0.9285], ["O", 0.0763, 0.4533, 0.6285], ["Al", 0.2251, 0.2219, 0.6425], ["Al", 0.9599, 0.6515, 0.5251], ["O", 0.4079, 0.4005, 0.4758], ["Al", 0.8191, 0.0294, 0.9131], ["O", 0.7603, 0.7131, 0.8099], ["Al", 0.5045, 0.0815, 0.8082], ["O", 0.0097, 0.9345, 0.712], ["O", 0.459, 0.8849, 0.8901], ["Al", 0.8037, 0.3132, 0.6174], ["O", 0.5646, 0.8925, 0.5854], ["Al", 0.1994, 0.7849, 0.869], ["Al", 0.2344, 0.7605, 0.6118], ["O", 0.4235, 0.9079, 0.6589], ["Al", 0.9033, 0.7499, 0.6061], ["O", 0.8351, 0.6361, 0.6292], ["O", 0.7523, 0.0452, 0.9627], ["Al", 0.3342, 0.8068, 0.6815], ["O", 0.0342, 0.8113, 0.9534], ["O", 0.909, 0.5363, 0.6931], ["O", 0.8876, 0.28, 0.7479], ["O", 0.8158, 0.6371, 0.5152], ["Al", 0.3853, 0.5744, 0.8311], ["Al", 0.6881, 0.5822, 0.5302], ["O", 0.4725, 0.6749, 0.8585], ["O", 0.4635, 0.2201, 0.7949], ["Al", 0.6624, 0.7846, 0.5948], ["O", 0.6259, 0.8124, 0.65], ["Al", 0.6944, 0.1882, 0.855], ["Al", 0.6055, 0.9537, 0.8774], ["O", 0.7192, 0.251, 0.6577], ["O", 0.3704, 0.3069, 0.9116], ["O", 0.8403, 0.2647, 0.5221]]}, "structure_after_r2scan": {"lattice_angstrom": [[12.272, 0.0, 0.0], [0.0, 12.272, 0.0], [0.0, 0.0, 32.973]], "sites_fractional": [["Ga", 0.9222, 0.9602, 0.4549], ["Ga", 0.2983, 0.3041, 0.4612], ["Ga", 0.9907, 0.5192, 0.45], ["Ga", 0.1829, 0.7182, 0.4632], ["Ga", 0.4975, 0.0075, 0.4664], ["Ga", 0.7703, 0.3568, 0.4841], ["Ga", 0.4942, 0.5437, 0.4671], ["Ga", 0.7308, 0.7471, 0.4738], ["Sb", 0.1267, 0.3764, 0.4182], ["Sb", 0.3742, 0.133, 0.4215], ["Sb", 0.1077, 0.8841, 0.4217], ["Sb", 0.3533, 0.6364, 0.4178], ["Sb", 0.628, 0.3996, 0.4238], ["Sb", 0.8427, 0.1378, 0.4237], ["Sb", 0.6158, 0.8729, 0.4206], ["Sb", 0.8537, 0.6409, 0.4125], ["Ga", 0.9912, 0.2371, 0.3752], ["Ga", 0.248, 0.0014, 0.3739], ["Ga", 0.9988, 0.752, 0.371], ["Ga", 0.2495, 0.4985, 0.3707], ["Ga", 0.5112, 0.2559, 0.3756], ["Ga", 0.7465, 0.9979, 0.3733], ["Ga", 0.4952, 0.7506, 0.3726], ["Ga", 0.7482, 0.4986, 0.3698], ["Sb", 0.125, 0.125, 0.3257], ["Sb", 0.375, 0.375, 0.3257], ["Sb", 0.125, 0.625, 0.3257], ["Sb", 0.375, 0.875, 0.3257], ["Sb", 0.625, 0.125, 0.3257], ["Sb", 0.875, 0.375, 0.3257], ["Sb", 0.625, 0.625, 0.3257], ["Sb", 0.875, 0.875, 0.3257], ["Ga", 0.0, 0.0, 0.2791], ["Ga", 0.25, 0.25, 0.2791], ["Ga", 0.0, 0.5, 0.2791], ["Ga", 0.25, 0.75, 0.2791], ["Ga", 0.5, 0.0, 0.2791], ["Ga", 0.75, 0.25, 0.2791], ["Ga", 0.5, 0.5, 0.2791], ["Ga", 0.75, 0.75, 0.2791], ["Sb", 0.125, 0.375, 0.2326], ["Sb", 0.375, 0.125, 0.2326], ["Sb", 0.125, 0.875, 0.2326], ["Sb", 0.375, 0.625, 0.2326], ["Sb", 0.625, 0.375, 0.2326], ["Sb", 0.875, 0.125, 0.2326], ["Sb", 0.625, 0.875, 0.2326], ["Sb", 0.875, 0.625, 0.2326], ["Ga", 0.0, 0.25, 0.1861], ["Ga", 0.25, 0.0, 0.1861], ["Ga", 0.0, 0.75, 0.1861], ["Ga", 0.25, 0.5, 0.1861], ["Ga", 0.5, 0.25, 0.1861], ["Ga", 0.75, 0.0, 0.1861], ["Ga", 0.5, 0.75, 0.1861], ["Ga", 0.75, 0.5, 0.1861], ["Sb", 0.125, 0.125, 0.1396], ["Sb", 0.375, 0.375, 0.1396], ["Sb", 0.125, 0.625, 0.1396], ["Sb", 0.375, 0.875, 0.1396], ["Sb", 0.625, 0.125, 0.1396], ["Sb", 0.875, 0.375, 0.1396], ["Sb", 0.625, 0.625, 0.1396], ["Sb", 0.875, 0.875, 0.1396], ["Ga", 0.0125, 0.9936, 0.0919], ["Ga", 0.2521, 0.2458, 0.0912], ["Ga", 0.0054, 0.5004, 0.0933], ["Ga", 0.2477, 0.7565, 0.0918], ["Ga", 0.4934, 0.0045, 0.0899], ["Ga", 0.757, 0.2372, 0.0938], ["Ga", 0.5012, 0.4986, 0.0949], ["Ga", 0.7503, 0.7501, 0.0933], ["Sb", 0.1254, 0.3722, 0.0464], ["Sb", 0.3673, 0.1233, 0.0365], ["Sb", 0.116, 0.8573, 0.0409], ["Sb", 0.3784, 0.6216, 0.0469], ["Sb", 0.622, 0.3644, 0.0514], ["Sb", 0.8776, 0.1098, 0.0465], ["Sb", 0.6115, 0.861, 0.0455], ["Sb", 0.8754, 0.6222, 0.0486], ["Ga", 0.9633, 0.2796, 0.0052], ["Ga", 0.239, 0.9805, 0.9915], ["Ga", 0.9472, 0.7313, 0.9833], ["Ga", 0.2785, 0.4728, 0.0038], ["Ga", 0.4839, 0.2812, 0.999], ["Ga", 0.7701, 0.9408, 0.0034], ["Ga", 0.538, 0.6918, 0.0], ["Ga", 0.7436, 0.4865, 0.0066], ["Al", 0.4158, 0.3627, 0.6148], ["Al", 0.8008, 0.1508, 0.5526], ["O", 0.2527, 0.5474, 0.8033], ["Al", 0.8337, 0.2408, 0.6981], ["Al", 0.3735, 0.4208, 0.5277], ["Al", 0.5913, 0.2345, 0.7615], ["Al", 0.2393, 0.5999, 0.9077], ["O", 0.6834, 0.8237, 0.5284], ["O", 0.6391, 0.5305, 0.8502], ["Al", 0.0621, 0.8907, 0.6645], ["Al", 0.6814, 0.8238, 0.7931], ["O", 0.2872, 0.2935, 0.6016], ["O", 0.9113, 0.3342, 0.6585], ["O", 0.4752, 0.372, 0.5647], ["Al", 0.876, 0.6232, 0.7908], ["Al", 0.4178, 0.0076, 0.9183], ["O", 0.3992, 0.3972, 0.9817], ["O", 0.4143, 0.6598, 0.7796], ["O", 0.7504, 0.1525, 0.9017], ["Al", 0.1832, 0.0156, 0.5985], ["O", 0.2014, 0.8589, 0.6577], ["O", 0.9282, 0.07, 0.7674], ["Al", 0.8936, 0.6794, 0.6824], ["O", 0.2536, 0.5086, 0.5581], ["Al", 0.9619, 0.4043, 0.5372], ["Al", 0.6198, 0.3708, 0.9216], ["O", 0.6052, 0.798, 0.746], ["O", 0.8088, 0.8104, 0.9725], ["Al", 0.1224, 0.5586, 0.8267], ["Al", 0.6821, 0.7936, 0.6976], ["O", 0.6763, 0.4375, 0.5254], ["O", 0.0823, 0.2213, 0.6337], ["O", 0.49, 0.0854, 0.631], ["O", 0.2603, 0.7342, 0.5114], ["O", 0.8676, 0.349, 0.8158], ["Al", 0.2908, 0.2135, 0.8858], ["O", 0.0132, 0.87, 0.7808], ["Al", 0.3253, 0.9861, 0.7544], ["Al", 0.125, 0.5409, 0.5847], ["Al", 0.7539, 0.6887, 0.9497], ["O", 0.8861, 0.4079, 0.9923], ["O", 0.1761, 0.1177, 0.5635], ["Al", 0.0556, 0.9993, 0.7598], ["O", 0.297, 0.6897, 0.6518], ["O", 0.5311, 0.2975, 0.6378], ["Al", 0.9218, 0.2089, 0.7936], ["Al", 0.1233, 0.2867, 0.8446], ["Al", 0.2413, 0.3963, 0.7156], ["O", 0.7264, 0.4409, 0.9446], ["Al", 0.7759, 0.0333, 0.6822], ["Al", 0.7659, 0.5234, 0.7089], ["O", 0.9122, 0.4289, 0.4879], ["O", 0.8757, 0.6107, 0.9482], ["O", 0.4069, 0.4803, 0.6422], ["O", 0.794, 0.838, 0.5945], ["O", 0.5807, 0.8585, 0.8295], ["Al", 0.7686, 0.0654, 0.7721], ["O", 0.3071, 0.7892, 0.8337], ["Al", 0.4443, 0.8061, 0.8425], ["Al", 0.6108, 0.1698, 0.6284], ["Al", 0.3271, 0.8395, 0.5411], ["O", 0.4288, 0.5582, 0.5208], ["O", 0.0471, 0.2066, 0.8148], ["O", 0.8937, 0.1124, 0.6723], ["O", 0.8051, 0.5225, 0.7624], ["O", 0.145, 0.6424, 0.8694], ["O", 0.8588, 0.8531, 0.4855], ["O", 0.6163, 0.0952, 0.773], ["Al", 0.5937, 0.4084, 0.8309], ["O", 0.9635, 0.0291, 0.9135], ["O", 0.8854, 0.1859, 0.597], ["O", 0.3809, 0.0913, 0.7144], ["O", 0.2678, 0.2818, 0.8367], ["O", 0.6573, 0.3407, 0.7887], ["O", 0.0138, 0.5387, 0.5491], ["O", 0.7021, 0.4189, 0.6035], ["Al", 0.0143, 0.3326, 0.6079], ["O", 0.5566, 0.031, 0.9262], ["Al", 0.0594, 0.7425, 0.7631], ["O", 0.3176, 0.3248, 0.7539], ["Al", 0.5561, 0.9436, 0.6348], ["Al", 0.9274, 0.432, 0.8519], ["O", 0.3053, 0.5264, 0.7164], ["O", 0.4536, 0.4368, 0.8179], ["O", 0.0772, 0.3269, 0.5577], ["O", 0.2824, 0.3041, 0.5184], ["O", 0.9256, 0.4034, 0.9015], ["O", 0.1181, 0.8869, 0.8764], ["O", 0.2763, 0.7379, 0.9152], ["O", 0.3633, 0.8575, 0.7323], ["O", 0.827, 0.017, 0.5437], ["Al", 0.377, 0.4358, 0.9259], ["O", 0.1319, 0.6775, 0.5958], ["O", 0.7543, 0.6725, 0.7009], ["O", 0.7496, 0.1284, 0.7221], ["O", 0.7423, 0.9305, 0.8867], ["O", 0.5884, 0.081, 0.8508], ["O", 0.7789, 0.919, 0.7773], ["O", 0.6609, 0.5047, 0.6694], ["O", 0.6567, 0.6377, 0.5816], ["Al", 0.5715, 0.9201, 0.5325], ["Al", 0.8955, 0.8795, 0.7427], ["O", 0.3593, 0.9221, 0.957], ["O", 0.6303, 0.3127, 0.8699], ["O", 0.0519, 0.9944, 0.6245], ["Al", 0.2832, 0.6196, 0.7578], ["O", 0.1915, 0.0229, 0.7563], ["O", 0.617, 0.6339, 0.4866], ["O", 0.009, 0.2252, 0.959], ["Al", 0.0621, 0.9188, 0.9219], ["O", 0.8955, 0.3869, 0.5837], ["O", 0.6904, 0.6756, 0.901], ["O", 0.2584, 0.083, 0.64], ["O", 0.0739, 0.4281, 0.8404], ["O", 0.3449, 0.0865, 0.8875], ["O", 0.5202, 0.478, 0.918], ["Al", 0.3224, 0.6294, 0.5433], ["O", 0.5895, 0.0429, 0.5074], ["O", 0.1444, 0.213, 0.8919], ["Al", 0.3748, 0.5862, 0.6729], ["Al", 0.7152, 0.5547, 0.6216], ["Al", 0.2027, 0.2529, 0.5569], ["O", 0.7349, 0.3738, 0.7164], ["O", 0.4344, 0.8979, 0.514], ["O", 0.5888, 0.2539, 0.9538], ["O", 0.4932, 0.7012, 0.9432], ["O", 0.9278, 0.7304, 0.736], ["Al", 0.3689, 0.324, 0.8038], ["Al", 0.7961, 0.3766, 0.7696], ["Al", 0.9768, 0.1174, 0.6301], ["O", 0.8686, 0.563, 0.8422], ["O", 0.3336, 0.5231, 0.8799], ["Al", 0.8268, 0.876, 0.5401], ["Al", 0.6211, 0.3564, 0.5653], ["Al", 0.3951, 0.7992, 0.9314], ["O", 0.7893, 0.1541, 0.815], ["O", 0.0244, 0.6295, 0.7953], ["Al", 0.5534, 0.6129, 0.9001], ["O", 0.6659, 0.623, 0.985], ["O", 0.1844, 0.7113, 0.7438], ["Al", 0.4659, 0.7553, 0.7442], ["O", 0.97, 0.7794, 0.6526], ["O", 0.2367, 0.8953, 0.5782], ["O", 0.1051, 0.406, 0.7106], ["O", 0.6736, 0.0371, 0.6453], ["Al", 0.652, 0.1282, 0.9416], ["Al", 0.8702, 0.4617, 0.9426], ["O", 0.1457, 0.0229, 0.9486], ["O", 0.0525, 0.6434, 0.4806], ["Al", 0.3892, 0.2362, 0.7193], ["O", 0.3562, 0.7336, 0.5772], ["O", 0.2565, 0.5139, 0.9491], ["O", 0.9486, 0.7739, 0.5543], ["O", 0.4091, 0.9875, 0.7966], ["O", 0.7886, 0.8971, 0.701], ["O", 0.2942, 0.2871, 0.682], ["O", 0.5294, 0.2824, 0.7163], ["Al", 0.3819, 0.0449, 0.6622], ["Al", 0.7428, 0.625, 0.8537], ["Al", 0.6228, 0.3567, 0.6774], ["O", 0.4479, 0.6926, 0.6979], ["Al", 0.0065, 0.4402, 0.6765], ["O", 0.6751, 0.2182, 0.5791], ["Al", 0.0662, 0.1353, 0.9277], ["O", 0.0764, 0.4557, 0.6274], ["Al", 0.2244, 0.2228, 0.6418], ["Al", 0.9602, 0.6563, 0.5234], ["O", 0.4088, 0.402, 0.4745], ["Al", 0.8207, 0.0247, 0.9127], ["O", 0.7617, 0.7106, 0.8093], ["Al", 0.506, 0.0808, 0.8072], ["O", 0.0096, 0.9364, 0.7107], ["O", 0.4615, 0.8805, 0.8905], ["Al", 0.804, 0.3116, 0.615], ["O", 0.5647, 0.8948, 0.5847], ["Al", 0.2029, 0.7828, 0.8685], ["Al", 0.2351, 0.7636, 0.6113], ["O", 0.4226, 0.9083, 0.6578], ["Al", 0.9044, 0.7504, 0.6047], ["O", 0.8372, 0.6358, 0.6278], ["O", 0.7545, 0.0416, 0.9621], ["Al", 0.3358, 0.8065, 0.6812], ["O", 0.0345, 0.8055, 0.9505], ["O", 0.9111, 0.5374, 0.6919], ["O", 0.8896, 0.2793, 0.7465], ["O", 0.8169, 0.6368, 0.5149], ["Al", 0.3876, 0.5701, 0.831], ["Al", 0.688, 0.5843, 0.5292], ["O", 0.4763, 0.6682, 0.8585], ["O", 0.4679, 0.22, 0.7939], ["Al", 0.6611, 0.7855, 0.5935], ["O", 0.6254, 0.8135, 0.6494], ["Al", 0.6956, 0.1843, 0.8545], ["Al", 0.606, 0.9509, 0.8772], ["O", 0.7199, 0.2519, 0.6563], ["O", 0.3698, 0.3039, 0.9107], ["O", 0.8248, 0.2555, 0.5186]]}, "definitions": "The barrier for holes is the channel's valence edge less the insulator's, and that for electrons is the insulator's conduction edge less the channel's. By our own rule, the glass's valence edge passes over one filled level for every 20 anions, which in oxides usually puts it 0.2 to 0.7 eV under the highest, and with nitrogen can put it further. Its conduction edge passes over up to as many empty levels that are spread over fewer than ten atoms.", "run_times": ["r²SCAN and HSE06 on the channel's crystal in our DFT code (8 atoms): 64 s on 16 vCPUs (AMD EPYC).", "melt, quench and vibrations of the glass with PET-MAD, 6 runs (125 atoms): 1,840 to 2,189 s each on 4 vCPUs (Intel Xeon).", "r²SCAN relaxation of the glass in our DFT code, 6 runs (125 atoms): 111 to 282 s each on 16 vCPUs (AMD EPYC, Intel Xeon).", "levels of the glass in our DFT code, once with HSE06 and twice with dielectric-dependent PBE0, 6 runs (125 atoms): 141 to 354 s each on 16 vCPUs (AMD EPYC, Intel Xeon).", "melt and quench of the insulator on the channel with PET-MAD, 10 runs (285 atoms): 723 to 1,754 s each on 16 vCPUs (AMD EPYC, Intel Xeon).", "r²SCAN relaxation of the stack in our DFT code, 10 runs (285 atoms): 217 to 1,145 s each on 16 vCPUs (AMD EPYC, Intel Xeon)."]}